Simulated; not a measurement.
{"formula": "VRh4Pt3", "space_group": "I4/mmm", "property": "Bader charges", "method": {"name": "r²SCAN, with Bader's analysis of the density", "program": "our DFT code", "known_error": "In our tests on over 100 crystals, our DFT code's and VASP's mean charges of an element differed by 0.01 e in the median, and by about 0.3 e at most, in perchlorates, where our DFT code's match a calculation with all the electrons."}, "notes": ["Sites are numbered by element in the order of the structure's list, and are given only where an element's atoms differ by 0.05 e or more.", "A Bader charge is not an oxidation state: in a salt it's usually smaller, and in an alloy it also counts how the atoms share the space.", "Our own script averages the atoms' charges, and gives any maximum of the density on a bond between two like atoms of a non-metal or metalloid to those atoms.", "Electrons between the atoms, as in an electride, count as an atom's unless the density has a maximum there.", "The values leave out spin–orbit coupling."], "values": {"mean_charges_e": {"V": 1.36, "Rh": -0.06, "Pt": -0.37}, "charges_of_unlike_sites_e": {"Pt1": -0.63, "Pt2": -0.24}, "mean_basin_volumes_Å3": {"V": 8.8, "Rh": 14.1, "Pt": 16.1}}, "structure": {"cell": {"a": 3.84, "c": 15.36}, "sites": [["V", "2a", 0, 0, 0], ["Rh", "8g", 0, 0.5, 0.1186], ["Pt", "2b", 0, 0, 0.5], ["Pt", "4e", 0, 0, 0.2544]], "relaxed_in": "r²SCAN", "starting_structure": "a calculated one from the Alexandria database"}, "ground_state": {"method": "r²SCAN", "program": "our DFT code", "energy_above_hull_meV_per_atom": 17, "magnetic_order": "none"}, "run_times": {"this_property": ["Our DFT code, r²SCAN single point with Bader charges (8 atoms, 800 k-points): 22 s on 4 vCPUs (AMD EPYC)."]}}